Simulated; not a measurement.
{"formula": "La2YRhPd2Sn3", "space_group": "Amm2", "property": "Bader charges", "method": {"name": "r²SCAN, with Bader's analysis of the density", "program": "our DFT code", "known_error": "In our tests on over 100 crystals, our DFT code's and VASP's mean charges of an element differed by 0.01 e in the median, and by about 0.3 e at most, in perchlorates, where our DFT code's match a calculation with all the electrons."}, "notes": ["A Bader charge is not an oxidation state: in a salt it's usually smaller, and in an alloy it also counts how the atoms share the space.", "Our own script averages the atoms' charges, and gives any maximum of the density on a bond between two like atoms of a non-metal or metalloid to those atoms.", "Electrons between the atoms, as in an electride, count as an atom's unless the density has a maximum there.", "The values leave out spin–orbit coupling."], "structure": {"cell": {"a": 4.129, "b": 13.231, "c": 7.574}, "sites": [["La", "4d", 0, 0.2061, 0], ["Y", "2a", 0, 0, 0.3871], ["Rh", "2a", 0, 0, 0.7865], ["Pd", "4e", 0.5, 0.1623, 0.2936], ["Sn", "2b", 0.5, 0, 0.0425], ["Sn", "4e", 0.5, 0.1212, 0.666]], "relaxed_in": "r²SCAN", "starting_structure": "a calculated one from the Open Quantum Materials Database"}, "values": {"mean_charges_e": {"La": 1.44, "Y": 1.7, "Rh": -1.11, "Pd": -1.29, "Sn": -0.3}, "mean_basin_volumes_Å3": {"La": 21.8, "Y": 16.3, "Rh": 21.5, "Pd": 25.3, "Sn": 24.9}}, "ground_state": {"method": "r²SCAN", "program": "our DFT code", "energy_above_hull_meV_per_atom": 12, "magnetic_order": "none"}, "run_times": {"this_property": ["Our DFT code, r²SCAN single point with Bader charges (9 atoms, 480 k-points): 76 s on 4 vCPUs (AMD EPYC)."]}}